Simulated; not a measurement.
{"formula": "RbGeNbS5", "space_group": "P-1", "property": "refractive index and optical absorption", "method": {"name": "r²SCAN+rVV10 by independent particles, moved to HSE06's gap, without excitons, local fields, phonons or spin–orbit coupling", "program": "dft", "known_error": "In our tests on 54 crystals with direct gaps over 1.2 eV, it missed the refractive index measured below the gap by 3% on average, while Abbe numbers were about a quarter too high, and absorption near the edge was often only half the measured."}, "notes": ["The onsets share the error of HSE06's gap. In our tests on 150 semiconductors to which it gave 1 to 4 eV, HSE06 missed the measured gap by 0.3 eV on average, and was up to about 1 eV too narrow in ionic ones.", "The remaining notes are on the crystal's structure and ground state.", "The gap in r²SCAN+rVV10 is typically 20 to 30% too narrow, by our tests."], "caution": "Some of these results are doubtful; see the notes after them.", "structure": {"cell": {"a": 7.049, "b": 7.001, "c": 8.95, "alpha": 70.77, "beta": 78.67, "gamma": 74.73}, "sites": [["Rb", "2i", 0.0814, 0.373, 0.3162], ["Ge", "2i", 0.4806, 0.7074, 0.3781], ["Nb", "2i", 0.2628, 0.9597, 0.994], ["S", "2i", 0.0648, 0.7626, 0.969], ["S", "2i", 0.1952, 0.8813, 0.2943], ["S", "2i", 0.2718, 0.1349, 0.7001], ["S", "2i", 0.4292, 0.2511, 1.002], ["S", "2i", 0.4362, 0.6152, 0.6471]], "relaxed_in": "r²SCAN+rVV10", "starting_structure": "a calculated one from the Open Quantum Materials Database"}, "values": {"refractive_index_at_long_wavelengths": 2.7, "electronic_permittivity": 7.32, "refractive_index_at_589_nm": 2.85, "refractive_index_at_589_nm_by_polarisation": {"at 53° from a": 2.55, "at 28° from b": 2.83, "at 33° from c": 3.14}, "birefringence_at_long_wavelengths": 0.729, "birefringence_at_589_nm": 0.584, "abbe_number": null, "onset_of_direct_absorption_at_1_per_μm_eV": 1.54, "onset_above_band_gap_eV": 0.0, "onset_of_direct_absorption_at_10_per_μm_eV": 1.77, "direct_absorption_at_589_nm_per_μm": 9.7, "efficiency_of_an_ideal_solar_cell_0.5_μm_thick_by_direct_absorption_percent": 31.3}, "ground_state": {"method": "r²SCAN+rVV10", "program": "dft", "energy_above_hull_meV_per_atom": 17, "magnetic_order": "none"}, "notes_on_the_results": {"notes": ["Every transition is moved up by 0.44 eV, which makes the least direct gap 1.54 eV, as in HSE06. That is also its band gap.", "The transition across r²SCAN+rVV10's least direct gap, at Γ, is allowed: its Kane energy 2|p|²/m is 1.34 eV, as a mean over polarisations.", "Some polarisation reaches 1 per μm at 1.54 eV, and at 1.96 eV all of them do, a spread of 0.42 eV. The first polarisation lies at 7° from a and the last at 23° from c, 87° apart.", "Up to 9 eV, the mean ε₂, smoothed by 0.1 eV, has peaks of 3.7 at 1.9 eV, 7.9 at 2.8 eV, 6.3 at 5.6 eV and 6.4 at 7.9 eV.", "Light of 589 nm lies above the direct gap, so the index there is the real part of a complex one, which we haven't tested and which can change fast with the wavelength. The mean index rises by 0.3622 from 656 to 486 nm, for an Abbe number of 5.1, which doesn't count, since the crystal absorbs at or near those wavelengths.", "Sunlight (AM1.5G) offers 27.5 mA/cm² above the band gap of 1.54 eV, of which a film 500 nm thick on a mirror, with no reflection at its front, absorbs 27.3. With only the radiative loss of a perfect absorber with that gap, a film's efficiency would be 31.3%."]}, "run_times": {"this_property": ["HSE06 single point with band energies (16 atoms, 48 k-points, bands at 5 k-points): 38 s on 32 vCPUs (Intel Xeon).", "r²SCAN+rVV10 single point with independent-particle optics (16 atoms, 48 k-points, 149 bands, k·p interpolation between the k-points): 40 s on 16 vCPUs (Intel Xeon).", "r²SCAN+rVV10 single point with independent-particle optics (16 atoms, 48 k-points, 1 k-point for the optics, 35 empty bands): 21 s on 16 vCPUs (Intel Xeon).", "Together these used 37 vCPU-minutes."]}}